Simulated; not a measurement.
{"subject": "Diffusion of one P adatom on Cu(110)", "series": ["Adatoms on Cu(110), in which the adatom changes", "P adatoms on metals' fcc (110) faces, in which the substrate's metal changes"], "substrate": "The cell has Cu₈₄ and one adatom, in 10.07 × 10.68 Å at 90°, and is 23.1 Å high. It was cut from the fcc crystal (a = 3.561 Å in r²SCAN+rVV10), with close-packed rows along x, and its lowest 36 atoms are held. The clean slab was relaxed in each semilocal method, also from one random shake, which found nothing lower by over 0.02 eV. No other reconstruction was tried, whatever the real face does.", "method": {"r²SCAN+rVV10": "Plane-wave PAW in the DFT code, with a cutoff of 450 eV (the middle of a smooth one), 3 × 3 k-points centred on Γ, Gaussian smearing of 0.15 eV extrapolated to zero, and a dipole correction. Sites and saddles were run without spin, unless a test of each found a lower magnetic state. Each site and saddle is converged to 0.03 eV/Å on DFT's own forces, and each saddle's DFT curvature along its path is negative or nearly zero, unless a doubt says otherwise. Forces had an SCF tolerance of 1e-6 eV an atom, which is looser than the default. Each energy had the default, and the program's search for lower electronic states.", "PBEsol": "Converged in the same way at its own lattice constant (+0.1%), with a cutoff of 420 eV. Its points began at r²SCAN+rVV10's, and it had no search of its own for other sites or paths.", "RPBE": "Converged in the same way at its own lattice constant (+3.2%), with a cutoff of 420 eV. Its points began at r²SCAN+rVV10's, and it had no search of its own for other sites or paths.", "search": "The learned potential PET-MAD-S v1.6.0 and then PET-OMAD-S v1.0.0, corrected to this case's 11 r²SCAN+rVV10 points, proposed the structures. From 7 unlike places it found 1 site and traced 2 paths between sites. Exchange with the surface's atoms isn't covered. Every energy here is DFT's, but which sites a saddle joins, and the stability of each point in other directions, rest on that corrected potential.", "left_out": "The energies have no zero-point or thermal part, and no spin–orbit coupling. The cell is neutral, and the surface has no defects but those named."}, "known_errors": ["Against 87 measured barriers on flat faces, mostly of metals, r²SCAN+rVV10's median error is 26% (0.08 eV), more often too high than too low, which misses our mark of 20%. Between cases that share an adatom or a substrate and differ by over 0.1 eV, it has the right order in 169 of 186 pairs, with a mean error of 47% of the mean difference. The measurements have errors too, and those of different laboratories sometimes differ severalfold. On the 67 that all three have, the median errors are 25% in r²SCAN+rVV10, 26% in PBEsol and 19% in RPBE.", "Against 26 measured adsorption energies of metal atoms, nearly all on metals, r²SCAN+rVV10's median error is 26% (0.53 eV; always guessing the measured median gives 15%), and it binds too strongly in 21. That misses our mark of 10%.", "A harder search from other starts, begun on another potential, was made for 24 random cases of this sort. It changed none of 31 barriers by over 0.03 eV, and 2 more had a value in only one of the searches. Rearranged structures are only met by chance, and it met one over 0.1 eV below the usual search's lowest in 1 of those cases. In one its lowest site was 1.6 eV (20%) higher.", "In 15 random cases on flat metals, two more layers with a finer k-mesh and more vacuum changed barriers by a mean of 0.01 eV (2% of their mean size) and at most 0.03 eV, and adsorption energies by a mean of 0.04 eV (1% or less of their mean size) and at most 0.14 eV. In 1 case the larger cell gave no barrier. In one more the two cells' lowest sites were unlike structures, 2.8 eV apart.", "In 11 random cases on flat metals, a wider cell changed barriers by a mean of 0.01 eV (3% of their mean size) and at most 0.07 eV, and adsorption energies by a mean of 0.04 eV (1% of their mean size) and at most 0.11 eV. In one more the two cells' lowest sites were unlike structures, 1.1 eV apart."], "meanings": "An adsorption energy is from the clean slab and the free atom, and is negative where the atom binds. A barrier for hopping is the highest saddle on the lowest route that was found from the adatom's lowest site to a copy of it, less that site's energy. A structure counts as rearranged, and not as a site, if an atom of the slab has left its place, or if the adatom lies over 2 Å below where it would touch the slab from above (by covalent radii).", "energies_eV": {"barrier for hopping, in the easiest direction": {"r²SCAN+rVV10": 0.42, "PBEsol": 0.414, "RPBE": 0.391}, "barrier for hopping, in any other direction": {"r²SCAN+rVV10": 1.684, "PBEsol": 1.696, "RPBE": 1.423}, "adsorption energy": {"r²SCAN+rVV10": -4.956, "PBEsol": -5.251, "RPBE": -4.205}}, "agreement_between_methods": ["The barrier for hopping spans 0.029 eV among these 3 methods, or 7% of their mean size.", "The adsorption energy spans 1.046 eV among these 3 methods, or 22% of their mean size.", "They agree on the sign of each energy that more than one of them gives."], "rates_per_second": {"about": "At 25, 100, 250 and 400 °C, for crossing one copy of that saddle from the site that its barrier counts from, by transition-state theory with no tunnelling or recrossing. Every method takes r²SCAN+rVV10's prefactors, which treat the adatom alone, on a held slab, as a quantum harmonic oscillator. The prefactors haven't been checked against measurements, and an error of 0.1 eV in a barrier changes a rate 49-fold at 25 °C and 5.6-fold at 400 °C.", "hopping, in the easiest direction": {"prefactor": "4.2e12, 4.2e12, 4.2e12, 4.2e12 (from vibrations of 5.4, 7.7 and 8.2 THz at the site, and 7.9 and 10.2 THz across the saddle)", "r²SCAN+rVV10": "3.4e5, 9.0e6, 3.8e8, 3.0e9", "PBEsol": "4.2e5, 1.1e7, 4.4e8, 3.4e9", "RPBE": "1.0e6, 2.2e7, 7.3e8, 5.0e9", "fastest_over_slowest": "3.1, 2.5, 1.9, 1.6"}, "hopping, in any other direction": {"prefactor": "3.8e12, 3.8e12, 3.9e12, 3.9e12 (from vibrations of 5.4, 7.7 and 8.2 THz at the site, and 8.6 and 10.1 THz across the saddle)", "r²SCAN+rVV10": "1.3e-16, 6.9e-11, 2.3e-4, 9.6e-1", "PBEsol": "8.2e-17, 4.8e-11, 1.8e-4, 7.8e-1", "RPBE": "3.4e-12, 2.3e-7, 7.6e-2, 8.6e1", "fastest_over_slowest": "4.1e4, 4.9e3, 4.3e2, 1.1e2"}}, "routes_in_r²SCAN+rVV10": {"barrier for hopping, in the easiest direction": "The route runs along the close-packed rows. On the corrected potential the route has 1 move, of 2.5 Å, and advances by (2.5, 0.0) Å.", "barrier for hopping, in any other direction": "The route runs across the close-packed rows. On the corrected potential the route has 1 move, of 3.6 Å, and advances by (0.0, -3.6) Å."}, "sites_and_saddles_in_r²SCAN+rVV10": {"lowest site": {"place": "a hollow of the trough", "nearest_neighbours_A": "1 Cu at 2.30, 4 Cu at 2.32", "height_over_the_clean_slab's_outermost_atom_A": 1.0, "most_displaced_atom_of_the_slab": "Cu, by 0.17 Å", "adatom's_Bader_charge_e": -0.52, "adatom's_Hirshfeld_moment_muB": 0.0, "change_in_the_work_function_eV": 0.23, "atoms_around_the_adatom_A": "P 0.00 0.00 0.00; Cu 0.00 0.00 -2.30; Cu -1.27 1.71 -0.92; Cu -1.27 -1.71 -0.92; Cu 1.26 1.71 -0.92; Cu 1.26 -1.71 -0.92; Cu 2.54 0.00 -2.16; Cu -2.54 0.00 -2.16; Cu 1.26 -1.80 -3.44; Cu 1.26 1.80 -3.44; Cu -1.27 -1.80 -3.44; Cu -1.27 1.80 -3.44; Cu 0.00 3.54 -2.11; Cu 0.00 -3.54 -2.11"}, "saddle of the hop in the easiest direction": {"energy_over_the_lowest_site_eV": 0.42, "place": "a long bridge, in the trough", "nearest_neighbours_A": "2 Cu at 2.17, 2 Cu at 2.38", "height_over_the_clean_slab's_outermost_atom_A": 0.93, "most_displaced_atom_of_the_slab": "Cu, by 0.22 Å", "adatom's_Bader_charge_e": -0.45, "adatom's_Hirshfeld_moment_muB": 0.0, "change_in_the_work_function_eV": 0.18, "adatom's_rough_share_of_the_motion_along_the_path": 0.75, "atoms_around_the_adatom_A": "P 0.00 0.00 0.00; Cu 0.00 1.99 -0.86; Cu 0.00 -1.99 -0.86; Cu -1.26 0.00 -2.02; Cu 1.26 0.00 -2.02; Cu 2.51 1.80 -0.90; Cu -2.51 1.80 -0.90; Cu 2.51 -1.80 -0.90; Cu -2.51 -1.80 -0.90; Cu 0.00 1.79 -3.35; Cu 0.00 -1.79 -3.35"}, "saddle of the hop in another direction": {"energy_over_the_lowest_site_eV": 1.684, "place": "a short bridge, on a row", "nearest_neighbours_A": "2 Cu at 2.11", "height_over_the_clean_slab's_outermost_atom_A": 1.59, "most_displaced_atom_of_the_slab": "Cu, by 0.16 Å", "adatom's_Bader_charge_e": -0.27, "adatom's_Hirshfeld_moment_muB": 0.0, "change_in_the_work_function_eV": 0.31, "adatom's_rough_share_of_the_motion_along_the_path": 0.96, "atoms_around_the_adatom_A": "P 0.00 0.00 0.00; Cu -1.42 0.00 -1.56; Cu 1.42 0.00 -1.56; Cu 0.00 -1.75 -2.70; Cu 0.00 1.75 -2.70; Cu -1.26 -3.55 -1.58; Cu 1.26 -3.55 -1.58; Cu 1.26 3.55 -1.58; Cu -1.26 3.56 -1.58; Cu -3.82 0.00 -1.59; Cu 3.82 0.00 -1.59; Cu -2.54 -1.80 -2.76; Cu -2.54 1.80 -2.76; Cu 2.54 -1.80 -2.76; Cu 2.54 1.80 -2.76"}}, "clean_surface": {"work_function_eV": {"r²SCAN+rVV10": 4.44, "PBEsol": 4.48, "RPBE": 4.18}, "top_layer's_d_band_centre_from_the_Fermi_level_eV": {"r²SCAN+rVV10": {"Cu": -2.43}}}, "free_atom": {"moment_muB": {"r²SCAN+rVV10": 3.0, "PBEsol": 3.0, "RPBE": 3.0}}, "run_times": ["r²SCAN+rVV10 relaxation of a bulk metal in the DFT code (1 atoms): 8 s on 8 vCPUs (AMD EPYC).", "r²SCAN+rVV10 relaxation of a clean slab (84 atoms): 425 s on 16 vCPUs (AMD EPYC).", "search for sites and paths on the learned potential PET-MAD-S v1.6.0 (85 atoms): 176 s on 8 vCPUs (AMD EPYC).", "r²SCAN+rVV10 single points that steer the search in the DFT code, 2 runs (85 atoms): 34 to 125 s each on 16 vCPUs (AMD EPYC).", "search for sites and paths on the learned potential PET-OMAD-S v1.0.0, corrected to the DFT points so far, 5 runs (85 atoms): 68 to 192 s each on 8 vCPUs (AMD EPYC).", "r²SCAN+rVV10 points that settle a minimum, and its search for lower states, in the DFT code (85 atoms): 412 s on 16 vCPUs (AMD EPYC).", "r²SCAN+rVV10 points that settle a saddle, and its search for lower states, in the DFT code, 2 runs (85 atoms): 521 to 532 s each on 16 vCPUs (AMD EPYC).", "r²SCAN+rVV10 single point of a clean slab, with the search for lower states, in the DFT code (84 atoms): 434 s on 16 vCPUs (AMD EPYC).", "r²SCAN+rVV10 states of a free atom in the DFT code (1 atoms): 36 s on 8 vCPUs (AMD EPYC).", "r²SCAN+rVV10 single points for the adatom's vibrations in the DFT code, 3 runs (85 atoms): 163 to 177 s each on 16 vCPUs (AMD EPYC).", "PBEsol relaxation of a bulk metal in the DFT code (1 atoms): 7 s on 8 vCPUs (AMD EPYC).", "PBEsol relaxation of a clean slab, 2 runs (84 atoms): 30 to 245 s each on 16 vCPUs (AMD EPYC).", "PBEsol single point of a clean slab, with the search for lower states, in the DFT code (84 atoms): 241 s on 16 vCPUs (AMD EPYC).", "PBEsol states of a free atom in the DFT code (1 atoms): 12 s on 8 vCPUs (AMD EPYC).", "PBEsol points that settle a minimum, and its search for lower states, in the DFT code (85 atoms): 291 s on 16 vCPUs (AMD EPYC).", "PBEsol points that settle a saddle, and its search for lower states, in the DFT code, 2 runs (85 atoms): 248 to 303 s each on 16 vCPUs (AMD EPYC).", "RPBE relaxation of a bulk metal in the DFT code (1 atoms): 6 s on 8 vCPUs (AMD EPYC).", "RPBE relaxation of a clean slab, 2 runs (84 atoms): 29 to 254 s each on 16 vCPUs (AMD EPYC).", "RPBE single point of a clean slab, with the search for lower states, in the DFT code (84 atoms): 245 s on 16 vCPUs (AMD EPYC).", "RPBE states of a free atom in the DFT code (1 atoms): 13 s on 8 vCPUs (AMD EPYC).", "RPBE points that settle a minimum, and its search for lower states, in the DFT code (85 atoms): 241 s on 16 vCPUs (AMD EPYC).", "RPBE points that settle a saddle, and its search for lower states, in the DFT code, 2 runs (85 atoms): 265 to 337 s each on 16 vCPUs (AMD EPYC)."]}